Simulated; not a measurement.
{"formula": "NbVF6", "space_group": "P-1", "property": "electric field gradients and quadrupole couplings", "method": {"name": "r²SCAN+U (U = 1 eV on V)", "program": "dft", "known_error": "In our tests on 74 crystals, none a known magnet or with a U, 83 quadrupole couplings lay typically 10% from the measured ones, but small ones can be far off, and in four salts with nearly degenerate d orbitals Fe's Mössbauer splittings were mostly 1.6 to 3 times too large."}, "notes": ["The gradients are for atoms at rest. Vzz is the tensor's principal value of largest size. A coupling is the size of eQVzz/h, for the isotope's tabulated quadrupole moment Q (Stone, IAEA, INDC(NDS)-0833, 2021). A site's number counts its element's sites in the structure's order.", "The gradients are those of the magnetic state, whose order, uneven filling of the orbitals or slight distortion can give a site a gradient or an asymmetry that the structure's symmetry forbids. Where it makes a site's atoms differ, the largest is given. An NQR line leaves out the hyperfine field of that order, which would split it.", "The remaining notes are on the crystal's structure and ground state.", "r²SCAN+U can choose the wrong magnetic order, or give one to a crystal that really has none."], "caution": "The crystal's structure or ground state is in some doubt; see the notes after the results.", "structure": {"cell": {"a": 5.246, "b": 5.26, "c": 5.531, "alpha": 64.7, "beta": 63.33, "gamma": 61.99}, "sites": [["Nb", "1a", 0, 0, 0], ["V", "1h", 0.5, 0.5, 0.5], ["F", "2i", 0.1475, 0.3409, 0.768], ["F", "2i", 0.2276, 0.8491, 0.2682], ["F", "2i", 0.3723, 0.7545, 0.7575]], "relaxed_in": "r²SCAN+U (U = 1 eV on V)", "starting_structure": "a calculated one from the Materials Project"}, "values": {"sites": {"Nb": {"Vzz_1e21_V_per_m2": 12.0, "asymmetry": 0.59, "Vzz_axis": "at 37° to its shortest bond (to F)", "isotope": "93Nb", "quadrupole_coupling_size_MHz": 92.6, "highest_NQR_line_MHz": 15.0}, "V": {"Vzz_1e21_V_per_m2": -1.22, "asymmetry": 0.48, "isotope": "51V", "quadrupole_coupling_size_MHz": 1.54, "highest_NQR_line_MHz": 0.321}, "F1": {"Vzz_1e21_V_per_m2": 7.61, "asymmetry": 0.28}, "F2": {"Vzz_1e21_V_per_m2": 7.87, "asymmetry": 0.33}, "F3": {"Vzz_1e21_V_per_m2": 7.72, "asymmetry": 0.28}}}, "ground_state": {"method": "r²SCAN+U", "program": "dft", "energy_above_hull_meV_per_atom": 5, "magnetic_order": "ferromagnetic"}, "notes_on_the_results": {"notes": ["By Löwdin's projections, Nb's d orbitals hold 2.89 electrons, and dxy + dx²−y² − (dxz + dyz)/2 − dz² is +0.58, with z along the axis of Vzz. These counts move charge from anions to cations, so they compare only between sites with like neighbours, and to about 0.03 electron. A positive imbalance makes Vzz more positive, but uneven p orbitals, which aren't counted, often outweigh it.", "The remaining notes are on the crystal's structure and ground state.", "The crystal's relaxation began in space group R-3 with 8 atoms in the primitive cell, and didn't keep that symmetry.", "The crystal has moments on Nb, which has no U, and in our tests on such compounds the gap in r²SCAN+U was typically a third of HSE06's."]}, "run_times": {"this_property": ["r²SCAN+U single point with electric field gradients (8 atoms, 7×7×7 k-mesh, spin-polarised): 15 s on 16 vCPUs (AMD EPYC).", "r²SCAN+U single point (8 atoms, 7×7×7 k-mesh, spin-polarised): 24 s on 16 vCPUs (AMD EPYC).", "Together these used 10 vCPU-minutes."]}}